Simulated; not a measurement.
{"formula": "Ca3Co2O6", "space_group": "C2/c", "property": "surface energy and band edges", "of": {"face": "(1 1 0)", "termination": "half a plane of Co, with O at 0.20 Å, O at 0.55 Å, Ca at 0.73 Å, O at 1.32 Å, CaCo at 1.57 Å, O at 1.82 Å, Ca at 2.36 Å, O at 2.53 Å, O at 2.88 Å, Co at 3.12 Å and O at 3.36 Å beneath it as cut"}, "method": {"name": "r²SCAN+U (U = 2.3 eV on Co) on a slab", "program": "dft"}, "notes": ["The cut leaves half of one plane on each side, and a face that ends in a whole plane can have very different values.", "The cut breaks 20.3 Ca–O (2.31 to 2.50 Å) and 12.7 Co–O (1.90 to 2.03 Å) bonds per nm², for the two new faces together.", "In the slab, the orbitals that have a U started from the crystal's own filling. The free atoms were slightly shaken. The outer ions' other fillings weren't searched, and one may lie lower.", "The slab is bare and stoichiometric. A learned potential (PET-OMat) chose its cut and starting positions, from which r²SCAN+U relaxed it.", "The remaining notes are on the crystal's structure and ground state.", "In our tests on oxides, the gap in r²SCAN with a U missed measured ones by 0.5 eV on average, and was about as often too wide as too narrow.", "r²SCAN+U can choose the wrong magnetic order, or give one to a crystal that really has none.", "With a U, an order of the d orbitals can distort a crystal far more than it really does."], "caution": "Some of these results are doubtful; see the notes after them.", "values": {"surface_energy_J_per_m2": null, "ionisation_energy_eV": null, "electron_affinity_eV": null}, "structure": {"cell": {"a": 8.659, "b": 9.025, "c": 6.297, "beta": 93.5}, "sites": [["Ca", "4e", 0, 0.1214, 0.25], ["Ca", "8f", 0.1809, 0.4363, 0.3822], ["Co", "4c", 0.25, 0.25, 0], ["Co", "4e", 0, 0.7567, 0.25], ["O", "8f", 0.0617, 0.3507, 0.0436], ["O", "8f", 0.1235, 0.085, 0.9117], ["O", "8f", 0.219, 0.3132, 0.7107]], "relaxed_in": "r²SCAN+U (U = 2.3 eV on Co)", "starting_structure": "a calculated one from the Materials Project", "slab": {"atoms": 88, "thickness_A": 12.5, "surface_cell": {"a": 6.3, "b": 12.51, "gamma": 92.4}}}, "ground_state": {"method": "r²SCAN+U", "program": "dft", "energy_above_hull_meV_per_atom": 30, "magnetic_order": "antiferromagnetic", "kind_of_order_is_decided_in_this_method": false}, "notes_on_the_results": {"notes": ["Those differ slightly, which adds to the error of any difference between the runs, and can by itself fail a check.", "The slab, or the cell that it's set against, may not have kept the crystal's state of spins and orbitals. So its figures are unreliable, and none is given as a value.", "The remaining notes are on the crystal's structure and ground state.", "The crystal's relaxation began in space group R-3c with 22 atoms in the primitive cell, and didn't keep that symmetry."], "on_the_method": {"known_error": "None applies, since it gives no value."}}, "run_times": {"this_property": ["The learned potential PET-OMat, first guess at the structure, which DFT may not use (44 atoms): 13 s on 4 vCPUs (AMD EPYC).", "The learned potential PET-OMat, screening and relaxations of candidate slabs, 6 runs: from 12 s (at most 96 atoms) to 15 min (at most 200 atoms, 10 faces) on 16 vCPUs (AMD EPYC), summing to 28 min.", "r²SCAN+U relaxation in a fixed cell, 9 runs (spin-polarised): from 50 s (44 atoms, 24 k-points, 5 steps) to 18 min (132 atoms, 9 k-points, cell with vacuum, 7 steps) on 16 vCPUs, summing to 70 min.", "r²SCAN+U single point, 15 runs (spin-polarised): from 15 s (44 atoms, 36 k-points) to 22 min (220 atoms, 4 k-points, cell with vacuum) on 16 vCPUs, summing to 74 min.", "r²SCAN+U single point, 2 runs (132 atoms, spin-polarised, cell with vacuum): 34 min (45 k-points) and 65 min (42 k-points) on 32 vCPUs.", "r²SCAN+U single point with band energies, 3 runs (spin-polarised): from 20 s (44 atoms, 16 k-points, bands at 1 k-point) to 43 min (220 atoms, 4 k-points, bands at 14 k-points, cell with vacuum) on 16 vCPUs (Intel Xeon), summing to 74 min.", "HSE06 single point with band energies (44 atoms, 16 k-points, bands at 1 k-point, spin-polarised): 1.9 min on 32 vCPUs (AMD EPYC).", "HSE06 single point, with its SCF unconverged, 3 runs (4 k-points, spin-polarised, cell with vacuum): from 19 min (88 atoms) to 65 min (132 atoms) on 32 vCPUs (Intel Xeon), summing to 2.2 h.", "HSE06 single point (132 atoms, 4 k-points, spin-polarised, cell with vacuum): 10 h on 32 vCPUs (Intel Xeon).", "r²SCAN+U single point, with its SCF unconverged (132 atoms, 9 k-points, spin-polarised, cell with vacuum): 48 min on 32 vCPUs (Intel Xeon).", "r²SCAN+U single point (132 atoms, 9 k-points, spin-polarised, cell with vacuum): 3.0 h on 32 vCPUs (AMD EPYC).", "Together these used 633 vCPU-hours.", "These runs were for 4 cuts of its faces together."]}}